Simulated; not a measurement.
{"formula": "Ti6Ni2N", "space_group": "C2/m", "property": "optical response and colour of a metal", "method": {"name": "r²SCAN", "program": "dft", "known_error": "In our tests on 21 metals, its reflectance near 633 nm missed the measured one by 4 percentage points in the median, but by 19 to 28 in copper, TiN and AuAl₂, and in an earlier test by 38 in VN."}, "notes": ["The spectrum is that of independent particles, without local fields or spin–orbit coupling. The free electrons' damping isn't calculated, but taken as 0.1 eV. The transitions between bands are smeared by 0.1 eV, and their lifetimes, which would smooth peaks and dips, are left out.", "A reflectance is a flat surface's at normal incidence, and the colour is that of its mirror reflection in daylight. They and ε are means over polarisations. The film is free-standing and has that mean ε, and the sunlight is AM1.5G. The sphere is far smaller than the wavelength, and a value for a range is a mean over photon energy. The dip is the lowest clear local minimum from 390 to 750 nm, and its place is only rough.", "The lowest plasmon is taken as the first energy at which ε₁ rises through zero with an ε₂ under 2, or under 5 if that zero is sharp. The strongest peak of energy loss can lie far higher. Over 8 eV ε₁ often grazes zero, so the plasmon can be many eV wide, and another zero could have counted. Its energy hasn't been tested against measurement."], "structure": {"cell": {"a": 10.168, "b": 3.006, "c": 8.252, "beta": 90.92}, "sites": [["Ti", "4i", 0.0634, 0, 0.2425], ["Ti", "4i", 0.3691, 0, 0.0564], ["Ti", "4i", 0.37, 0, 0.446], ["Ni", "4i", 0.2403, 0, 0.7437], ["N", "2a", 0, 0, 0]], "relaxed_in": "r²SCAN", "starting_structure": "a calculated one from the Alexandria database"}, "values": {"unscreened_plasma_energy_of_free_electrons_eV": 2.66, "least_unscreened_plasma_energy_over_polarisations_eV": 2.22, "polarisation_of_plasmon_and_onset": "in the direction in which the crystal conducts best", "lowest_plasmon_eV": 15.34, "interband_onset_eV": null, "reflectance_percent": {"450 nm": 46, "550 nm": 52, "633 nm": 58, "650 nm": 59}, "permittivity_at_633_nm": {"ε1": -3.1, "ε2": 22}, "dip_in_reflectance": {"wavelength_nm": 450, "reflectance_percent": 46}, "interband_ε2": {"0.5 eV": 64, "0.75 eV": 52, "1 eV": 43, "1.25 eV": 38, "1.5 eV": 31, "2 eV": 21, "3 eV": 15, "5 eV": 7.7}, "plasmonic_quality_−ε1/ε2_at_633_nm": 0.14, "colour_CIELAB": {"L*": 78, "a*": 2, "b*": 6, "C*": 6}, "sunlight_absorbed_by_an_opaque_piece_percent": 42, "daylight_through_a_10_nm_film_percent": 25, "width_of_hyperbolic_range_eV": 0.0, "absorption_of_a_small_sphere_in_water_um2_per_um3": {"400 to 700 nm": 14, "700 to 1350 nm": 4.3}, "mean_interband_ε2_from_800_to_2500_nm": 44}, "ground_state": {"method": "r²SCAN", "program": "dft", "energy_above_hull_meV_per_atom": 33, "magnetic_order": "none"}, "notes_on_the_results": {"notes": ["The free electrons' plasma energy is 2.66 eV (3.0 along b, 2.7 nearly perpendicular to the bc plane and 2.2 at 10° from c). The plasmon is given for light polarised in the direction in which the crystal conducts best. That polarisation's ε₁ first rises through zero at 0.54 eV, but with an ε₂ of 69 that is too damped to count as a plasmon. The lowest zero that is sharp, or has little loss, is the plasmon at 15.34 eV.", "For light polarised in the direction in which the crystal conducts best, the ε₂ of the transitions between bands is already over 1 at 0.3 eV, the lowest energy that is looked at, so no onset is given. A clear window, in which it stays under 1 just above the plasmon, is looked for only where the plasmon lies under 5 eV.", "At 633 nm, depending on the polarisation, the reflectance runs from 56 to 61%, a contrast of 5 points.", "The absorption of a small sphere of it in water has no strong, clear peak between 0.5 and 5 eV, but rises to 68 μm² per μm³ by 5 eV. The sphere's plasmon needs ε₁ near −3.5 and a small ε₂.", "From 1.31 eV to 1.95 eV, ε₁ is negative for one polarisation and positive for another, and that is the widest of several such stretches. But to count as hyperbolic it has to be larger in size than ε₂ in both, and no such range is 0.05 eV wide. Within that stretch it comes nearest at 1.84 eV, where ε is −6.2 + 26i along b and 1.7 + 23i nearly perpendicular to the ab plane."]}, "run_times": {"this_property": ["r²SCAN single point with independent-particle optics (9 atoms, 576 k-points, 80 empty bands, k·p interpolation between the k-points): 19 min on 16 vCPUs (AMD EPYC)."]}}